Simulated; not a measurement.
{"formula": "Sc2TiAl3", "space_group": "P6_3/mmc", "property": "orbital make-up of the electronic states", "method": {"name": "r²SCAN, with Löwdin's projections of the states", "program": "our DFT code", "known_error": "In our tests on 61 crystals, our DFT code and VASP agreed within 0.05 eV on a centre and 1 point on a share nine times in ten, but another choice of orbitals often changes a share by 10 to 60% of itself, and typically moves a centre by 0.1 eV, or by 0.3 for an early metal's d and 0.7 for a metal's p."}, "notes": ["Our DFT code projects the states on free atoms' orbitals, made orthogonal by Löwdin's method, and our own script averages over energy, so counts and shares are approximate.", "A shell's centre is the mean energy of the middle 80% of its filled states, over all its element's atoms, and its marks are the means around their 10% and 90% points. Its count includes its share of the bonds, so a formally empty shell has one too.", "Energies are from the Fermi level, and states are counted down to −17 eV. A shell may have gaps between its marks, so its centre is a mean and needn't be a level. Weight in a distant band can pull a mark far out, and the centre too.", "Densities of states are of both spins, and are converged to about 5%, except beside narrow peaks and in dips. Those at the Fermi level are averaged over about 0.1 eV, so beside a steep edge they take in its tail.", "The rest of the states lies in shells that aren't named, such as most elements' outer s, or in no orbital, as between the atoms. Most metals' empty p shells aren't projected on, so their neighbours' counts and shares take in part of that weight.", "The d shell of Sc is wide enough to take in part of the neighbours' states, so its weight in the filled states and at the Fermi level can be too high."], "caution": "The crystal's structure or ground state is in some doubt; see the notes after the results.", "structure": {"cell": {"a": 5.494, "c": 8.653}, "sites": [["Sc", "4f", "1/3", "2/3", 0.051], ["Ti", "2a", 0, 0, 0], ["Al", "6h", 0.8289, 0.6578, 0.25]], "relaxed_in": "r²SCAN", "starting_structure": "a calculated one from the Alexandria database"}, "values": {"filled_shells": {"Sc 3d": {"electrons_per_atom": 1.8, "centre_eV": -1.37, "lower_mark_eV": -4.1, "upper_mark_eV": -0.2}, "Ti 3d": {"electrons_per_atom": 2.9, "centre_eV": -1.2, "lower_mark_eV": -3.5, "upper_mark_eV": -0.2}, "Al 3p": {"electrons_per_atom": 2.5, "centre_eV": -2.78, "lower_mark_eV": -6.3, "upper_mark_eV": -0.7}}, "states_at_the_fermi_level_per_eV_per_atom": 0.75, "mean_states_per_eV_per_atom_in_ranges_from_the_fermi_level": {"−1.5 to 0 eV": 0.79, "−0.3 to 0 eV": 0.72, "0 to 0.3 eV": 0.72, "0 to 1.5 eV": 0.89}, "shares_at_the_fermi_level_percent": {"Sc 3d": 38, "Ti 3d": 37, "Al 3p": 13, "the rest": 12}, "states_at_the_fermi_level_per_eV_per_atom_of_its_element": {"Sc 3d": 0.87, "Ti 3d": 1.66, "Al 3p": 0.2}}, "ground_state": {"method": "r²SCAN", "program": "our DFT code", "energy_above_hull_meV_per_atom": 42, "magnetic_order": "antiferromagnetic"}, "notes_on_the_results": {"notes": ["Within 1.5 eV of the Fermi level the density of states, per eV and atom and averaged over about 0.1 eV, is highest (1.29) at +0.50 eV. Within 1.5 eV of the Fermi level it is lowest (0.38) at the lower end of that range.", "The remaining notes are on the crystal's structure and ground state.", "DFT often gives a metal weak moments that the real one lacks, so this one's may not be real."]}, "run_times": {"this_property": ["Our DFT code, r²SCAN single point with density of states (24 atoms, 112 k-points, 672-point k-mesh for the density of states, spin-polarised): 2.1 min on 16 vCPUs (AMD EPYC)."]}}